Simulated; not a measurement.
{"formula": "Hf3TiO8", "space_group": "I-42m", "property": "point defect", "of": {"defect": "Hf on Ti's site"}, "method": {"name": "r²SCAN supercell at one k-point, searched from several starting structures in PBEsol, relaxed in VASP, given its energies by single points in our DFT code, corrected for its size, and set against HSE06's band edges", "program": "VASP 6.6.1 for the supercells' structures, with our DFT code for their energies, our DFT code for the band edges and the permittivity, and pydefect 0.10.1 for the correction", "known_error": "This sort of defect wasn't checked systematically, but donors' levels deeper than 0.1 eV were 0.4 eV from measured ones on average, and anion vacancies' 0.6 eV; formation energies were 0.5 eV off for Schottky and Frenkel pairs, nearly all in halides, and a like calculation of neutral oxygen vacancies was 0.8 eV off. All those tests but the oxygen vacancies' had VASP's energies for the supercells, and not our DFT code's. The cells weren't relaxed again in our DFT code, which would usually change the energies only slightly."}, "notes": ["Charges from +4 to −2 were calculated, in a supercell of 60 atoms whose images lie 9.5 Å apart. There, at one mean-value k-point, away from Γ, VASP relaxed 19 defect structures with PBEsol, and then, with r²SCAN, the best at each charge that the defect held. A relaxation stops, often at its first step in the second functional, once it is predicted to gain under 4 meV more in the first or 8 meV in the second, and that gain is counted. One that runs out of steps may have up to 50 meV left. The size correction (after Kumagai and Oba) uses a static permittivity of 17 to 56 by axis.", "Where Hf has a partly filled d or f shell, its levels are less sure, since r²SCAN misplaces such a shell.", "The remaining notes are on the crystal's structure and ground state.", "In a wide-gap oxide of Ti, V, Nb, Ta, Mo or W, the gap in r²SCAN is typically 0 to 15% below the measured edge of absorption, by our tests."], "caution": "Some of these results are doubtful; see the notes after them.", "structure": {"cell": {"a": 5.012, "c": 10.408}, "sites": [["Hf", "2a", 0, 0, 0], ["Hf", "4d", 0, 0.5, 0.25], ["Ti", "2b", 0, 0, 0.5], ["O", "8i", 0.208, 0.208, 0.1572], ["O", "8i", 0.2238, 0.2238, 0.4084]], "relaxed_in": "r²SCAN", "starting_structure": "an ordered model of a disordered alloy, made by putting other elements into a structure from the Materials Project or the Crystallography Open Database and relaxing it with the learned potential PET-OMat"}, "values": {"host_band_gap_eV": 5.16, "stable_charges": [2, 0], "further_charges_may_be_stable": true, "transition_levels": [{"charges": "+2/0", "above_valence_band_eV": 0.69, "below_conduction_band_eV": 4.47}], "formation_energy_with_fermi_level_at_valence_band_top_eV": {"+2": null, "0": 0.42}, "formation_energy_with_fermi_level_in_mid_gap_eV": 0.42, "growth_for_these_energies": {"favours_the_defect": "most", "chemical_potentials_from_elements_at_0_K_eV": {"Hf": -3.38, "Ti": -1.95}, "in_equilibrium_with": ["the phases into which the crystal would decompose, in its place", "solid HfO₂ from the Materials Project"]}}, "ground_state": {"method": "r²SCAN", "program": "our DFT code", "energy_above_hull_meV_per_atom": 35, "magnetic_order": "none"}, "notes_on_the_results": {"notes": ["Aligned by the mean electrostatic potential, HSE06's valence-band top lies 0.67 eV below r²SCAN's, and its conduction-band bottom 0.64 eV above r²SCAN's, whose gap is 3.84 eV with the supercell's settings. These values leave out spin–orbit coupling, which hardly changes the ground state's gap. Unless it is said below, a deep level stays put while those edges move, so its depth changes by that edge's shift.", "The formation energies and levels are from single points in our DFT code with r²SCAN, at the same k-point, on the structures that VASP relaxed: the perfect cell's and the defect's at charges of +3, +2 and 0, and also as the trapped hole distorts it. The elements' energies are our DFT code's too, as the chemical potentials are. The structures, the spins, the orbitals that decide which states count and the relaxation that follows a capture are VASP's. So are r²SCAN's own gap and band edges above, and the energy by which the perfect crystal traps a carrier, which therefore compares only roughly with the energies here. Any other structure's energy is VASP's, plus the two codes' difference at the nearest of those charges.", "The level (+2/0) takes more than one electron at once (negative U), and there the charge +1 lies 0.13 eV higher with its hole self-trapped (and its self-interaction taken out).", "At a charge of 0, it has 4 O at 1.98 Å, where Ti had 4 O at 1.85 Å. At a charge of +2, it has 6 O at 1.96 to 2.35 Å, where Ti had 4 O at 1.85 Å, and lies 0.3 Å off the site, and one O atom has moved 1.3 Å off its site.", "These energies put the crystal 35 meV per atom above its competing phases of other formulas, so it is taken as level with them, which narrows the chemical potentials' range or fixes them.", "The following capture's numbers are only for information, and aren't settled, since one of its two states is never stable. At a charge of +1 the defect can capture an electron from the conduction-band bottom, which frees 4.60 eV. The atoms then move, by 3.5 amu^½ Å in mass-weighted distance, and give 1.19 eV to phonons, so the emission peaks at 3.41 eV. Of that relaxation, 0.33 eV is the correction for the cell's size, mostly for the ions' polarisation beyond it. The motion and its forces are only those within the cell. By the forces that set off that motion, the phonons' mean energy is 50 meV, and so the Huang–Rhys factor is 24. That makes the band 0.58 eV wide at half its height in the cold, and 0.67 eV at 300 K. The two states' parabolas cross 2.4 eV up, which is the classical barrier to capture without light. Any error in HSE06's gap passes into these energies. This capture is at the level (+1/0), 0.56 eV above the valence-band top and 4.60 eV below the conduction-band bottom. That isn't among the levels above, since the state at a charge of +1 misses being stable by 0.13 eV where it comes nearest. In that state the hole traps itself. 56% of its orbital is on one O, with 18% on another O nearby. The first O's 3 bonds to Hf, of 2.03 to 2.23 Å, lengthen by between 0.07 and 0.11 Å, and its bond to Ti, of 2.59 Å, lengthens by 0.11 Å. Farther out, one O at 2.65 Å moves most, by 0.28 Å inwards.", "A state at a charge of +3 isn't counted, since this method can't put a further, loosely held hole on the same footing as the trapped first one.", "With the Fermi level at the valence-band top, the formation energy is −0.14 eV at a charge of +1. By these runs that charge is never stable.", "O₂ is taken as no richer than at 1000 K and 1 bar, and all else is at 0 K. With the Fermi level near enough to the valence-band top its energy is below zero, so it would form until it had pushed the Fermi level back.", "By this method, but for the move of the valence-band top to HSE06's, the last hole at a charge of +2 is bound hardly more deeply, if at all, than one that traps itself in the perfect crystal, which gains 0.51 eV with its self-interaction avoided. So it may belong or pass to the host, and that charge may not be stable. An electron that might trap itself beside it wasn't sought. This Hf has no valence electron left to give once the defect's charge is 0, so at +2 the further holes are on the host's atoms, some of which may have formed a new bond. Only the nearest neighbours are listed, so longer bonds may be left out. In such a compound of Ti, HSE06's gap may be too wide as well as too narrow, and the levels' depths err with it. The edges' error also passes into the formation energies of charged states, and of those with a shallow or localised carrier.", "With two or more holes, this defect may have a lower structure than the search found, since the atoms around it can then bond or move in more ways than were tried. So the values that this is likeliest to change aren't given, and the others are for the structures that were found."]}, "run_times": {"this_property": ["Our DFT code, HSE06 single point with band energies (12 atoms, 75 k-points, bands at 5 k-points): 58 s on 16 vCPUs (AMD EPYC).", "Our DFT code, r²SCAN single point with band energies, 2 runs (12 atoms, 147 k-points): 11 s (bands at 4 k-points) and 15 s (bands at 15 k-points) on 4 vCPUs.", "Our DFT code, r²SCAN DFPT Γ-point phonons, permittivity and Born charges with their ground state (12 atoms, 75 k-points, 75-point k-mesh for the density and further k-points of its own for the field's response): 20 s on 16 vCPUs (AMD EPYC).", "Our DFT code, r²SCAN DFPT Γ-point phonons with their ground state (12 atoms, 288 k-points): 49 s on 16 vCPUs (AMD EPYC).", "pydefect, finite-size charge corrections, 25 runs: 2 to 4 s each on 4 vCPUs, summing to 56 s.", "Our DFT code, r²SCAN single point, 5 runs (60 atoms, 1 k-point): from 16 s to 59 s (spin-polarised, charged cell) on 4 vCPUs (Intel Xeon), summing to 3.0 min.", "Its runs, timed or not, include those on the perfect crystal, and any on an element, but not those behind its hull of competing phases."]}}